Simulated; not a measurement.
{"formula": "V3CrAl2", "space_group": "Cmmm", "property": "magnetic moments under pressure", "method": {"name": "r²SCAN, from cells of slightly less and more volume with the shape and atoms relaxed, at 0 K", "program": "dft", "known_error": "In our tests of r²SCAN on three strongly magnetic metals, the net moment's fall with pressure was within 12% of the measured one in two of them, but three times too small in YFe₂, and in 29 crystals whose d ln m/d ln V was 1 or more, another meta-GGA found no magnetic order in half, and typically differed by a factor of two in the rest."}, "notes": ["r²SCAN can give V, Cr or Mn moments that are too large, or that the real metal lacks, and may then make it far too soft. In one test, on ten metals in which a third or more of the atoms were of those elements and had at least 1 μB, three bulk moduli were 24 to 43% below the measured ones, and the rest within 18%.", "The remaining notes are on the crystal's structure and ground state.", "r²SCAN puts the magnetic metals Cr, Fe and Co too low in energy beside many of their compounds, so one that has been made can seem unstable, most of all where that element is among its competing phases.", "r²SCAN can give a metal moments that are too large, or that the real one lacks, and can choose the wrong order.", "r²SCAN's large moments on V made several metals' volumes over 5% too large in our tests."], "structure": {"cell": {"a": 4.099, "b": 10.027, "c": 8.335}, "sites": [["V", "4k", 0, 0, 0.2416], ["V", "8n", 0, 0.331, 0.2576], ["Cr", "4i", 0, 0.1807, 0], ["Al", "2b", 0.5, 0, 0], ["Al", "2c", 0.5, 0, 0.5], ["Al", "4j", 0, 0.1634, 0.5]], "relaxed_in": "r²SCAN", "starting_structure": "a calculated one from the Alexandria database"}, "values": {"log_moment_slope_with_log_volume": 2.29, "hydrostatic_bulk_modulus_GPa": 107}, "ground_state": {"method": "r²SCAN", "program": "dft", "energy_above_hull_meV_per_atom": 84, "magnetic_order": "antiferromagnetic"}, "notes_on_the_results": {"notes": ["With 2% less and more volume (steps of 0.02 in ln V), and the shape and atoms relaxed, in the same magnetic order, the pressure changes by +2.21 and −2.05 GPa, which is a bulk modulus of 107 GPa. Each 1% of volume changes a by 0.26%, b by 0.46% and c by 0.28%.", "The integral of the spin density's size, which is 1.39 μB per atom, changes by −4.75% when squeezed and by +4.42% when stretched, so d ln m/d ln V is 2.29."]}, "run_times": {"this_property": ["r²SCAN relaxation in a fixed cell, 8 runs (24 atoms, 288 k-points, spin-polarised): from 27 s (2 steps) to 2.3 min (4 steps) on 16 vCPUs, summing to 11 min."]}}